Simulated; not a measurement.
{"formula": "GdScO3", "space_group": "Pnma", "property": "electronic permittivity and Born charges", "method": {"name": "HSE06 perturbation theory, with the ions held, on the structure from r²SCAN, in its magnetic order", "program": "dft", "known_error": "In our tests of HSE06 on 15 magnetic insulators, beside four in which it gave no value or didn't finish, the electronic permittivity was typically 6% from the measured one, and no crystal's mean error was much over 10%, except in two compounds of Eu, whose values were 20 and 51% too high."}, "notes": ["The structure's stability wasn't tested in HSE06.", "The remaining notes are on the crystal's structure and ground state.", "The gap in r²SCAN is typically 20 to 30% too narrow, by our tests.", "r²SCAN can choose the wrong magnetic order, or give one to a crystal that really has none."], "caution": "Some of these results are doubtful; see the notes after them.", "structure": {"cell": {"a": 5.749, "b": 7.945, "c": 5.479}, "sites": [["Gd", "4c", 0.0605, 0.25, 0.4819], ["Sc", "4a", 0, 0, 0], ["O", "4c", 0.4497, 0.25, 0.6222], ["O", "8d", 0.1955, 0.5639, 0.6931]], "relaxed_in": "r²SCAN", "starting_structure": "a measured one from the Crystallography Open Database"}, "values": {"electronic_permittivity": null, "refractive_index": null, "principal_refractive_indices": null, "birefringence": null, "reflectance_below_the_gap": null, "electronic_polarisability_Å3_per_formula_unit": null, "electronic_permittivity_tensor": null, "born_charges_e": null}, "ground_state": {"method": "r²SCAN", "program": "dft", "energy_above_hull_meV_per_atom": 0, "magnetic_order": "antiferromagnetic"}, "notes_on_the_results": {"notes": ["The numbers that follow are only as calculated, and are too unsure to count as results. The response to a field didn't converge with the k-points of our usual mesh, and a run on a finer one gave no result.", "Electronic permittivity ε∞, with the ions held: 4.25 along a, 4.07 along b and 4.28 along c, with a mean of 4.20. Well below the gap and above the vibrations, the mean gives a refractive index of 2.049, and the birefringence is 0.051.", "Born charges in e, as means over directions: Gd +3.88 (principal values +3.55, +3.86 and +4.22), Sc +3.90, O1 −2.61 (principal values −2.94, −2.93 and −1.95), O2 −2.59 (principal values −3.16, −2.47 and −2.13).", "The remaining notes are on the crystal's structure and ground state.", "Learned potentials relaxed some other structures of this formula and put them higher, and DFT didn't calculate them, so one may still be lower."]}, "run_times": {"this_property": ["HSE06 single point (20 atoms, 18 k-points, spin-polarised): 74 s on 16 vCPUs (AMD EPYC).", "HSE06 DFPT permittivity and Born charges with their ground state (20 atoms, 18 k-points, spin-polarised): 29 min on 16 vCPUs (AMD EPYC).", "HSE06 DFPT permittivity and Born charges with their ground state, unfinished (20 atoms, 54 k-points, spin-polarised): 5.8 h on 16 vCPUs (AMD EPYC).", "Together these used 100 vCPU-hours."]}}